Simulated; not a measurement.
{"step": "TaCp(CO)4* → TaCp(CO)3* + CO*", "abbreviations": {"Cp": "cyclopentadienyl, C5H5"}, "face": "ε-TaN(10-11)", "about": "Part of a network of reactions for the thermal atomic layer deposition of TaN on itself. The slab was cut from the crystal at rev-vdW-DF2's lattice (a = 5.210, c = 2.913 Å), and is 9.2 Å thick, with its lowest 58% of atoms held and N outermost. In rev-vdW-DF2 it had the lowest surface energy of 12 endings with the film's own formula, of 4 low-index faces that aren't polar, each in its smallest cell. In rev-vdW-DF2's tests of this slab with Cl, CO and an adatom, a finer k-mesh than the energies' moved an energy of adsorption by up to 0.02 eV (0.7%), a wider cell (where the site was the same) by 0.006 eV (0.3%), and more held layers by 0.03 eV (1.1%), where the percentages are of those energies' mean size. Vibrations are taken on a rigid slab, so by the reduced mass the stretch of a bond to one of its N, other than H's, can be a quarter or more too low. The film is taken to be this form of the crystal, though it may grow in another, or be amorphous.", "method": "Plane-wave PAW DFT in our DFT code. rev-vdW-DF2 made the structures and vibrations, from starts that learned potentials proposed, and r²SCAN+rVV10, optB88-vdW and RPBE are single points on those structures. optB88-vdW is close kin to rev-vdW-DF2, so their agreement shows little, and RPBE has no dispersion, so it binds large fragments too weakly. A star marks what is adsorbed. Each fragment is alone in its cell on a clean face, where a film that grows is crowded and rough. Energies are electronic, with no zero-point energy unless they say so. The slab is Ta84N84, with its lowest 98 atoms held, in a cell of 1.96 nm² by 27.5 Å, with a dipole correction. Its k-mesh is 2×2 shifted for structures and 2×2 shifted for energies, which are extrapolated from a Gaussian smearing of 0.2 eV. Each energy had a search for lower electronic states. rev-vdW-DF2's also tested for a magnet, and the other methods have spin only where it found one. Wavenumbers are with the slab held still, so by the reduced mass the stretch of a bond to one of its atoms is too low, by up to about half where that atom is much the lighter. Reactants and products are each at their lowest found, and apart, from runs that aren't among those timed here. For a metal complex that any cycle doses, a whole silane, H2, O2, O3 and N2O, that is only among the forms in which it lands from the gas. Free molecules and solids were relaxed in rev-vdW-DF2 too, in cells and meshes of their own, and each method has one cutoff for them and the slab. Atoms count as bonded within 1.22 times the sum of their covalent radii plus 0.1 Å, and hollows of different stacking aren't told apart.", "search": "The learned potential PET-MAD began 18 scans and 40 guesses with the bonds half made, and refined the lowest, which it also tried at 24 other places. Another learned potential climbed from 32 copies of the lowest tops. DFT tried 4 of the lowest paths, and a lower one may exist. Moves between sites and conformers are taken to be faster than the step. One calculator jumped between all these structures, which is the likely cause of any warning on its trajectory's energy.", "known_errors": ["Against 15 barriers of small molecules on Ru, Rh, Ir and NiAl, derived from measurements (three are those of functionals that match molecular beams, one of them RPBE), the mean absolute error was 0.41 eV (46% of the mean size) in rev-vdW-DF2, 0.50 (55%) in r²SCAN+rVV10, 0.35 (39%) in optB88-vdW and 0.16 (18%) in RPBE. On average rev-vdW-DF2 put the 7 from the gas 0.56 eV (77%) too low, the 5 splittings on the surface 0.29 eV (31%) too low and the 3 recombinations 0.28 eV (22%) too high. In rev-vdW-DF2, 29 differences between them of over 0.2 eV (0.87 on average) were 58% off, and 86% had the right sign. So rev-vdW-DF2 missed our pass mark (0.2 eV and 25%, with differences under 50% off and 85% right in sign). RPBE met it. Trends between faces are barely tested. No measured case had a halogen, a precursor or a large ligand, or was on Mo or a silicide.", "In all 26 whole reactions that were checked against tabulated enthalpies (of metal halides, carbonyls and RuO₄), all four methods put the way from the gaseous precursor to the film too far uphill, by a mean 1.6 to 1.9 eV a molecule (47% to 57% of the mean size). Their spread doesn't show this error, and how it's shared among the steps is unknown.", "A random 162 steps were searched again on PET-MAD alone, about three times as hard and from another seed. In rev-vdW-DF2 its top was over 0.1 eV lower (about 14% of a typical barrier) in 24, and that much higher in 11. Only 10 of the lower ones were converged saddles that lead to the products, and those were at most 0.5 eV lower.", "As a test of the program alone, VASP made r²SCAN+rVV10 single points on the same structures for 1099 steps of smaller fragments without spin. Its barriers differed from our DFT code's by a mean 0.004 eV (0.6% of their mean size), and by at most 0.03."], "outcome": "The top is a saddle that was converged on DFT's forces, with a negative curvature along its mode. DFT relaxations from its two sides gave the structures before and after it. Those could stop at 0.05 eV/Å, so either may be a shelf and no true minimum.", "top_above_the_reactants_eV": {"rev-vdW-DF2": 0.51, "r²SCAN+rVV10": 0.6, "optB88-vdW": 0.46, "RPBE": 0.33, "range": "0.27 eV, 57% of their mean size (0.14 eV without RPBE)"}, "top_above_the_free_molecule_eV": {"rev-vdW-DF2": -3.25, "r²SCAN+rVV10": -3.79, "optB88-vdW": -3.44, "RPBE": -0.86, "range": "2.93 eV, 103% of their mean size (0.54 eV without RPBE)", "signs": "agree"}, "reaction_energy_eV": {"rev-vdW-DF2": -2.38, "r²SCAN+rVV10": -2.57, "optB88-vdW": -2.19, "RPBE": -1.7, "range": "0.87 eV, 39% of their mean size (0.38 eV without RPBE)", "signs": "agree"}, "rates": {"about": "By transition-state theory, at kT/h over the highest in free energy of the top and the two sides, with no tunnelling, diffusion or count of equivalent paths. Where two fragments meet, a constant is per site, and is to be multiplied by both coverages. The adsorbate's atoms vibrate harmonically on a rigid slab, with imaginary modes and those under 50 cm⁻¹ raised to that, which understates the entropy of what is loosely bound.", "°C": [200, 300, 400], "forward": {"rev-vdW-DF2_zero_point_change_to_the_top_eV": 0.0, "rev-vdW-DF2_prefactor_over_the_top_at_300_°C_per_s": "6.7e+13", "log10_rate_constant_per_s": {"rev-vdW-DF2": [8.3, 9.3, 10.0], "r²SCAN+rVV10": [7.4, 8.6, 9.4], "optB88-vdW": [8.8, 9.8, 10.4], "RPBE": [10.3, 11.0, 11.4], "range": [2.9, 2.4, 2.0], "range_without_RPBE": [1.4, 1.2, 1.0]}}, "backward": {"rev-vdW-DF2_zero_point_change_to_the_top_eV": -0.03, "rev-vdW-DF2_prefactor_over_the_top_at_300_°C_per_s": "9.4e+15", "log10_rate_constant_per_s": {"rev-vdW-DF2": [-14.7, -9.2, -5.3], "r²SCAN+rVV10": [-17.7, -11.7, -7.5], "optB88-vdW": [-12.2, -7.1, -3.6], "RPBE": [-5.4, -1.6, 1.2], "range": [12.3, 10.1, 8.7], "range_without_RPBE": [5.5, 4.6, 3.9]}}, "from_the_gas": {"about": "Of an ideal gas that is trapped at every collision, and then either leaves or takes this step, on 15 sites a nm².", "collisions_per_site_and_s_at_10_Pa": [4300.0, 3900.0, 3600.0], "log10_chance_per_collision": {"rev-vdW-DF2": [0.0, 0.0, 0.0], "r²SCAN+rVV10": [0.0, 0.0, 0.0], "optB88-vdW": [0.0, 0.0, 0.0], "RPBE": [0.0, 0.0, -0.1], "range": [0.0, 0.0, 0.1], "range_without_RPBE": [0.0, 0.0, 0.0]}}}, "in_rev-vdW-DF2": {"apart": {"TaCp(CO)4*": "Ta to 1 N and 2 Ta; C to 2 Ta; C to 1 Ta; C to 3 Ta; O to 2 Ta; O to 1 Ta", "TaCp(CO)3*": "Ta to 1 N and 3 Ta; C to 3 Ta (×2); O to 2 Ta (×2); C to 2 Ta; O to 1 Ta", "CO*": "C to 3 Ta; O to 2 Ta"}, "along_the_path": {"before": {"eV_against_the_top_on_the_structures_mesh": -0.12, "parting_Ta1–C14_Å": 2.44, "bonded": "Ta to 1 N and 3 Ta; C to 1 Ta (×2); C to 3 Ta; O to 2 Ta; O to 1 Ta"}, "top": {"eV_against_the_top_on_the_structures_mesh": 0.0, "parting_Ta1–C14_Å": 2.82, "bonded": "Ta to 1 N and 3 Ta; C to 1 Ta (×2); C to 2 Ta; O to 1 Ta (×2)"}, "after": {"eV_against_the_top_on_the_structures_mesh": -1.17, "parting_Ta1–C14_Å": 3.93, "bonded": "Ta to 1 N and 2 Ta; C to 1 Ta (×3); C to 2 Ta; O to 1 Ta (×3)"}}, "at_the_top": {"bonds_to_the_slab_Å": {"Ta1–N(s)": [2.0], "Ta1–Ta(s)": [3.16, 3.36, 3.45], "C6–Ta(s)": [2.39], "C14–Ta(s)": [2.11, 2.31], "O15–Ta(s)": [2.12], "C18–Ta(s)": [2.48], "O19–Ta(s)": [2.12]}, "own_bonds_Å": {"C2–C4": 1.39, "C4–C6": 1.45, "Ta1–C8": 2.6, "C6–C8": 1.46, "Ta1–C10": 2.49, "C2–C10": 1.44, "C8–C10": 1.42, "Ta1–C12": 2.13, "C12–O13": 1.15, "C14–O15": 1.29, "Ta1–C16": 2.07, "C16–O17": 1.17, "Ta1–C18": 1.98, "C18–O19": 1.25}, "bader_charge_e": -1.59, "bader_charges_e": {"Ta1": 1.88, "C2": -0.03, "C4": -0.13, "C6": -0.29, "C8": -0.16, "C10": -0.18, "C12": 0.8, "O13": -1.09, "C14": -0.08, "O15": -1.13, "C16": 0.64, "O17": -1.14, "C18": 0.24, "O19": -1.17}, "work_function_eV": {"clean": 4.27, "with_it": 4.47}, "d_band_centre_of_the_bonded_atoms_when_clean_eV": 0.88, "largest_move_of_a_slab_atom_Å": 0.17, "wavenumbers_cm-1": "20i 38 47 51 62 71 76 89 99 100 107 145 169 249 261 293 314 338 367 383 390 421 427 435 438 490 496 497 525 579 598 691 721 743 790 814 832 859 973 982 1037 1049 1086 1230 1270 1297 1345 1383 1427 1485 1838 1965 3063 3078 3085 3129 3133", "structure_Å": "Ta1 0.00 0.00 1.76; C2 0.62 -2.95 2.97; H3 1.64 -3.13 3.33; C4 -0.06 -3.72 2.04; H5 0.28 -4.68 1.65; C6 -1.35 -3.11 1.78; H7 -2.24 -3.71 1.54; C8 -1.44 -1.97 2.67; H9 -2.37 -1.45 2.90; C10 -0.23 -1.87 3.39; H11 -0.06 -1.25 4.27; C12 -1.05 1.28 3.09; O13 -1.64 2.10 3.64; C14 -2.60 0.19 0.70; O15 -3.74 0.26 1.30; C16 1.98 -0.34 2.24; O17 3.13 -0.48 2.45; C18 0.85 1.77 1.58; O19 1.29 2.94 1.68; Ta(s) -1.62 0.26 -1.17; Ta(s) 1.71 -0.26 -0.89; Ta(s) -0.68 -2.56 -0.45; N(s) -0.09 -0.68 -0.12; Ta(s) -4.26 1.26 -0.50; Ta(s) 1.39 3.13 -0.43"}}, "notes": ["Whatever has over nine atoms other than H is in a wider cell than the rest. Each energy is taken against its own cell's clean slab."], "run_times": ["a search for a fragment's poses with the learned potential PET-MAD (187 atoms): 2,506 s on 16 vCPUs (AMD EPYC).", "a search for a step's saddles with the learned potential PET-MAD (187 atoms): 4,719 s on 16 vCPUs (Intel Xeon).", "rev-vdW-DF2 search for a saddle and its ends in our DFT code, with the learned potential PET-MAD choosing the steps, 2 runs (187 atoms): 7,548 to 32,179 s each on 16 vCPUs (AMD EPYC, Intel Xeon).", "rev-vdW-DF2 relaxation of a slab in our DFT code (168 atoms): 202 s on 16 vCPUs (Intel Xeon).", "a run of our DFT code that needed more memory, 2 runs (168 to 187 atoms): 312 to 400 s each on 16 vCPUs (AMD EPYC, Intel Xeon).", "rev-vdW-DF2 single point on a slab in our DFT code, with a search for lower electronic states, 2 runs (168 to 187 atoms): 542 to 890 s each on 32 vCPUs (AMD EPYC).", "r²SCAN+rVV10 single point on a slab in our DFT code, with a search for lower electronic states, 2 runs (168 to 187 atoms): 1,000 to 1,137 s each on 16 vCPUs (Intel Xeon).", "optB88-vdW single point on a slab in our DFT code, with a search for lower electronic states, 2 runs (168 to 187 atoms): 496 to 895 s each on 16 vCPUs (Intel Xeon).", "RPBE single point on a slab in our DFT code, with a search for lower electronic states, 2 runs (168 to 187 atoms): 175 to 431 s each on 16 vCPUs (AMD EPYC, Intel Xeon).", "rev-vdW-DF2 single point on a slab in our DFT code, with a search for lower electronic states (168 atoms): 192 s on 16 vCPUs (AMD EPYC).", "searches for saddles and their ends with a learned potential, and not DFT (187 atoms): 43 s on one shared H100.", "rev-vdW-DF2 force constants of an adsorbate by finite differences in our DFT code, 4 runs (187 atoms): 3,285 to 4,328 s each on 16 vCPUs (AMD EPYC, Intel Xeon)."]}